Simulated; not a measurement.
{"material": "amorphous Zr₀.₈Si₀.₂O₂ on InP", "family": "amorphous insulators on silicon, germanium and other cubic channels", "design": {"channel": "InP", "host": "Zr", "guest": "Si", "share": 0.2, "nitrogen": 0}, "what": "one cell of amorphous Zr₀.₈Si₀.₂O₂", "formula": "Zr28O70Si7", "method": "Quenched from the melt with the learned potential PET-MAD, which also gave the vibrations, and relaxed with its cell in r²SCAN (our DFT code). The gap with vibrations is from one snapshot, so its difference from the gap at rest is noisy. A gap is at Γ. It passes over one filled level for every 20 anions, and up to as many empty ones that are spread over fewer than ten atoms. The optical permittivity is from r²SCAN in VASP.", "check_against_measurements": {"summary": "This method failed its check, against internal photoemission from one group on 12 channels and photoemission from seven groups on silicon. Between channels, a change in the insulator's conduction edge over the channel's valence edge was 0.68 eV off (root mean square), where 0.5 was allowed and predicting no change gives 0.70. A change of insulator was 0.69 eV off for electrons, against 0.64, and 0.87 for holes, against 0.92. Without silica, both were about twice as far off as predicting no change. Against internal photoemission, the conduction edges of insulators other than silica lay 0.5 eV too low on silicon, on average, and 0.5 eV too high on germanium. Barriers for holes were 0.7 eV too high on average, and Al₂O₃'s and HfO₂'s on silicon 0.9 to 2.3 eV too high. Nine of the alloy channels weren't compared, SiGe among them. The channel's gap, which the barrier for electrons subtracts, is unchecked, as are the density, the permittivity and the bonds.", "properties": {}}, "caveats": ["By our own rule, a cell is partly crystallised if its cations' strongest Bragg peak is over half a perfect crystal's. Glassy ones have 0.15 to 0.4 of it, and some lie between.", "The hybrid's gaps of these glasses can miss those of real films by about 2 eV either way. Silica's is 9.9 eV against a measured 8.9 (Afanas'ev and Stesmans, 2000)."], "quench_ps": 13.8, "partly_crystallised": false, "density_g_cm3": 4.387, "optical_permittivity_zz": 3.693, "gap_ev": {"r2scan": 4.369, "hse06": 5.448, "dielectric_dependent_pbe0": 6.413, "dielectric_dependent_pbe0_with_vibrations": 6.152}, "cations": {"Si": {"anions_around": 4.0, "median_bond_angstrom": 1.624}, "Zr": {"anions_around": 6.143, "median_bond_angstrom": 2.127}}, "largest_force_left_ev_angstrom": 0.024, "structure_from_learned_potential": {"lattice_angstrom": [[11.348, 0.0, 0.0], [0.0, 11.348, 0.0], [0.0, 0.0, 11.348]], "sites_fractional": [["O", 0.9709, 0.7489, 0.5928], ["Si", 0.1512, 0.1959, 0.3108], ["Zr", 0.7075, 0.9939, 0.1991], ["O", 0.2705, 0.0132, 0.0231], ["Zr", 0.5864, 0.5833, 0.4559], ["Zr", 0.159, 0.8389, 0.4007], ["O", 0.0403, 0.5376, 0.0403], ["O", 0.2642, 0.1897, 0.6482], ["O", 0.3809, 0.4034, 0.7549], ["O", 0.6408, 0.7052, 0.5822], ["O", 0.2212, 0.3015, 0.9901], ["O", 0.337, 0.6968, 0.7481], ["O", 0.8649, 0.1053, 0.8117], ["Zr", 0.9302, 0.5965, 0.4723], ["O", 0.0598, 0.2029, 0.4197], ["Zr", 0.8197, 0.7304, 0.0611], ["Si", 0.0912, 0.7399, 0.6653], ["Zr", 0.011, 0.0042, 0.7883], ["Si", 0.4355, 0.7455, 0.2922], ["Zr", 0.2784, 0.5336, 0.673], ["O", 0.1211, 0.8553, 0.745], ["O", 0.1046, 0.6163, 0.7337], ["O", 0.1298, 0.1388, 0.8391], ["O", 0.413, 0.1536, 0.9175], ["O", 0.6083, 0.24, 0.3343], ["Zr", 0.5719, 0.2127, 0.9933], ["Zr", 0.5178, 0.6993, 0.7338], ["O", 0.9841, 0.0312, 0.6175], ["O", 0.2539, 0.4841, 0.508], ["Zr", 0.289, 0.4764, 0.3402], ["O", 0.111, 0.1056, 0.2051], ["O", 0.65, 0.8289, 0.766], ["O", 0.2059, 0.5439, 0.1946], ["O", 0.4684, 0.8416, 0.6159], ["O", 0.6838, 0.2709, 0.6624], ["Zr", 0.7994, 0.7379, 0.6955], ["O", 0.6255, 0.5554, 0.7563], ["Zr", 0.7227, 0.9916, 0.7756], ["Zr", 0.699, 0.5232, 0.914], ["O", 0.0149, 0.0102, 0.9972], ["O", 0.8966, 0.6357, 0.2057], ["O", 0.2784, 0.1581, 0.3585], ["O", 0.1553, 0.4044, 0.7599], ["Zr", 0.7831, 0.264, 0.8075], ["Zr", 0.2608, 0.2683, 0.7983], ["O", 0.2523, 0.9639, 0.5231], ["O", 0.6922, 0.0358, 0.61], ["O", 0.8463, 0.4311, 0.8583], ["O", 0.9984, 0.2635, 0.064], ["Zr", 0.1419, 0.1312, 0.0182], ["O", 0.7914, 0.8557, 0.5422], ["O", 0.991, 0.7808, 0.0542], ["O", 0.6121, 0.4731, 0.2915], ["O", 0.9237, 0.3054, 0.6813], ["O", 0.8737, 0.8802, 0.7862], ["Zr", 0.1224, 0.4022, 0.0944], ["O", 0.0661, 0.675, 0.3709], ["Zr", 0.3503, 0.1264, 0.5115], ["Zr", 0.6311, 0.1819, 0.5022], ["O", 0.4204, 0.6082, 0.3414], ["O", 0.4773, 0.2565, 0.5647], ["O", 0.8211, 0.1817, 0.4729], ["Zr", 0.0686, 0.6669, 0.1746], ["O", 0.0057, 0.9443, 0.3706], ["O", 0.3221, 0.8147, 0.3395], ["O", 0.3377, 0.9762, 0.7966], ["O", 0.8405, 0.8739, 0.1864], ["O", 0.7229, 0.572, 0.0847], ["O", 0.4124, 0.3642, 0.3123], ["O", 0.7062, 0.9938, 0.3743], ["Si", 0.5454, 0.3455, 0.2634], ["Zr", 0.9817, 0.4678, 0.7336], ["Zr", 0.9452, 0.3066, 0.4978], ["O", 0.7683, 0.2379, 0.9973], ["O", 0.5439, 0.3308, 0.122], ["O", 0.8259, 0.3425, 0.1889], ["O", 0.4554, 0.7556, 0.1498], ["O", 0.6167, 0.3588, 0.8673], ["O", 0.4717, 0.9109, 0.9682], ["O", 0.1634, 0.3331, 0.2625], ["O", 0.6411, 0.1209, 0.8509], ["O", 0.8558, 0.5736, 0.649], ["O", 0.025, 0.4657, 0.5567], ["Zr", 0.3029, 0.8687, 0.666], ["Si", 0.5278, 0.7928, 0.0289], ["Si", 0.8612, 0.2348, 0.1054], ["Zr", 0.7833, 0.4996, 0.2494], ["O", 0.5564, 0.783, 0.3631], ["O", 0.5928, 0.084, 0.1093], ["O", 0.6604, 0.8351, 0.0747], ["O", 0.632, 0.4347, 0.522], ["O", 0.7639, 0.6139, 0.401], ["O", 0.1319, 0.8335, 0.217], ["Zr", 0.8793, 0.0038, 0.4843], ["Si", 0.3766, 0.011, 0.9289], ["O", 0.1959, 0.7423, 0.5642], ["O", 0.8027, 0.6724, 0.8863], ["Zr", 0.5496, 0.3967, 0.6761], ["O", 0.5055, 0.0414, 0.4843], ["Zr", 0.0004, 0.9437, 0.1656], ["Zr", 0.6129, 0.8854, 0.5058], ["O", 0.8519, 0.1038, 0.1699], ["O", 0.458, 0.5621, 0.606], ["O", 0.9012, 0.4369, 0.3815], ["O", 0.5374, 0.6874, 0.9314]]}, "structure_after_r2scan": {"lattice_angstrom": [[11.594, -0.126, -0.078], [-0.126, 11.427, -0.018], [-0.078, -0.018, 11.06]], "sites_fractional": [["O", 0.9702, 0.748, 0.5983], ["Si", 0.1521, 0.1969, 0.315], ["Zr", 0.7076, 0.9936, 0.1976], ["O", 0.2718, 0.0244, 0.0251], ["Zr", 0.5858, 0.5842, 0.4528], ["Zr", 0.1581, 0.8404, 0.3996], ["O", 0.0436, 0.5387, 0.0288], ["O", 0.2689, 0.1897, 0.6468], ["O", 0.3818, 0.4015, 0.7546], ["O", 0.6413, 0.7033, 0.5831], ["O", 0.2179, 0.3025, 0.9916], ["O", 0.3377, 0.6935, 0.7457], ["O", 0.8696, 0.1042, 0.8137], ["Zr", 0.9286, 0.5976, 0.4728], ["O", 0.061, 0.2076, 0.4231], ["Zr", 0.8115, 0.7307, 0.0651], ["Si", 0.0903, 0.74, 0.6707], ["Zr", 0.0132, 0.001, 0.7918], ["Si", 0.4313, 0.745, 0.2938], ["Zr", 0.2811, 0.5318, 0.6735], ["O", 0.1232, 0.8555, 0.7513], ["O", 0.1069, 0.617, 0.7391], ["O", 0.1319, 0.1371, 0.8383], ["O", 0.4159, 0.1592, 0.9131], ["O", 0.6054, 0.2429, 0.3352], ["Zr", 0.5767, 0.2129, 0.9873], ["Zr", 0.518, 0.6974, 0.7358], ["O", 0.9833, 0.0282, 0.6174], ["O", 0.2519, 0.4834, 0.5046], ["Zr", 0.2912, 0.4744, 0.3355], ["O", 0.1083, 0.1043, 0.2095], ["O", 0.6532, 0.8293, 0.7633], ["O", 0.1967, 0.545, 0.1974], ["O", 0.4687, 0.8391, 0.6198], ["O", 0.6891, 0.2723, 0.6544], ["Zr", 0.8001, 0.7368, 0.6962], ["O", 0.6214, 0.5551, 0.7646], ["Zr", 0.7286, 0.9888, 0.7819], ["Zr", 0.7114, 0.5124, 0.9109], ["O", 0.0179, 0.0088, 0.9973], ["O", 0.8959, 0.6269, 0.1994], ["O", 0.2772, 0.1593, 0.3619], ["O", 0.1588, 0.405, 0.7585], ["Zr", 0.7896, 0.2594, 0.8014], ["Zr", 0.2615, 0.2708, 0.7989], ["O", 0.2574, 0.9603, 0.5218], ["O", 0.7032, 0.0331, 0.6113], ["O", 0.8538, 0.4271, 0.8596], ["O", 0.9969, 0.2634, 0.0646], ["Zr", 0.1418, 0.1328, 0.0221], ["O", 0.7919, 0.8527, 0.5397], ["O", 0.979, 0.7814, 0.0537], ["O", 0.61, 0.4721, 0.2897], ["O", 0.9288, 0.3054, 0.6818], ["O", 0.8749, 0.8788, 0.7915], ["Zr", 0.1183, 0.4039, 0.0907], ["O", 0.0583, 0.6795, 0.3685], ["Zr", 0.3563, 0.1236, 0.5141], ["Zr", 0.6357, 0.1753, 0.5007], ["O", 0.4222, 0.6056, 0.3345], ["O", 0.4832, 0.2525, 0.5651], ["O", 0.824, 0.1785, 0.4692], ["Zr", 0.0634, 0.6673, 0.1699], ["O", 0.0053, 0.9431, 0.3704], ["O", 0.3164, 0.8035, 0.3417], ["O", 0.336, 0.9782, 0.795], ["O", 0.8369, 0.8733, 0.1911], ["O", 0.7162, 0.5705, 0.0833], ["O", 0.4123, 0.3631, 0.3095], ["O", 0.7018, 0.996, 0.3759], ["Si", 0.5421, 0.3455, 0.2614], ["Zr", 0.988, 0.4699, 0.737], ["Zr", 0.9441, 0.3066, 0.4961], ["O", 0.7713, 0.2379, 0.9937], ["O", 0.5436, 0.3307, 0.1164], ["O", 0.825, 0.3397, 0.1898], ["O", 0.4512, 0.7648, 0.1499], ["O", 0.6237, 0.3541, 0.8605], ["O", 0.47, 0.9275, 0.9756], ["O", 0.1666, 0.3311, 0.2606], ["O", 0.645, 0.1203, 0.8441], ["O", 0.8579, 0.573, 0.6544], ["O", 0.0239, 0.4703, 0.5569], ["Zr", 0.3053, 0.8626, 0.667], ["Si", 0.5214, 0.806, 0.0288], ["Si", 0.8623, 0.2334, 0.1055], ["Zr", 0.7793, 0.4954, 0.2493], ["O", 0.5497, 0.7844, 0.3679], ["O", 0.6012, 0.0885, 0.1076], ["O", 0.6557, 0.8404, 0.0735], ["O", 0.6322, 0.4418, 0.5256], ["O", 0.7633, 0.6129, 0.3986], ["O", 0.1289, 0.8351, 0.2124], ["Zr", 0.878, 0.0014, 0.483], ["Si", 0.3749, 0.0197, 0.9291], ["O", 0.1897, 0.7438, 0.5652], ["O", 0.7993, 0.6721, 0.8877], ["Zr", 0.5499, 0.393, 0.6749], ["O", 0.5092, 0.0377, 0.4919], ["Zr", 0.9961, 0.942, 0.1684], ["Zr", 0.6136, 0.8844, 0.5133], ["O", 0.8531, 0.1021, 0.1686], ["O", 0.4577, 0.5599, 0.6046], ["O", 0.8958, 0.4378, 0.3832], ["O", 0.5206, 0.7067, 0.926]]}, "run_times": ["r²SCAN and HSE06 on the channel's crystal in our DFT code (8 atoms): 28 s on 16 vCPUs (AMD EPYC).", "melt, quench and vibrations of the glass with PET-MAD, 6 runs (105 atoms): 1,976 to 2,163 s each on 4 vCPUs (AMD EPYC).", "r²SCAN relaxation of the glass in our DFT code, 6 runs (105 atoms): 172 to 545 s each on 16 vCPUs (AMD EPYC, Intel Xeon).", "levels of the glass in our DFT code, once with HSE06 and twice with dielectric-dependent PBE0, 6 runs (105 atoms): 219 to 463 s each on 16 vCPUs (AMD EPYC, Intel Xeon).", "melt and quench of the insulator on the channel with PET-MAD, 10 runs (235 atoms): 772 to 1,192 s each on 16 vCPUs (AMD EPYC, Intel Xeon).", "r²SCAN relaxation of the stack in our DFT code, 10 runs (235 atoms): 245 to 734 s each on 16 vCPUs (AMD EPYC, Intel Xeon)."]}